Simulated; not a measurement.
{"formula": "Ca2Au4InGe3", "space_group": "P-4m2", "property": "relaxed structure and formation energy", "method": {"name": "r²SCAN", "program": "our DFT code", "known_error": "On alloys and other crystals with few anions or none in our tests, it missed measured formation enthalpies by 0.05 eV per atom and volumes by 1.5% on average. Its competing phases and elements may have used any of our builds. Put on one zero, their energies agreed within 0.13 meV per atom in nine of ten, but about one magnetic run in fifty ended in another state."}, "notes": ["A learned potential took the relaxation's first steps, and DFT finished it. No distortion of lower symmetry was looked for, except any that an order of spins or orbitals brings, so the crystal may be unstable against one.", "The values with spin–orbit coupling rest on a further run, with no atom moved. All the others leave it out. In our tests on six compounds, our DFT code and VASP differed by 0.01 eV per atom on average in the coupling's effect on the formation energy.", "The hull is built from a list of measured and predicted phases of these elements, in the same method. Most of those were relaxed by a learned potential and then loosely by DFT, which in a few left the potential's cell as it was.", "In our tests the cohesive energies of 22 transition metals missed by 0.4 eV per atom on average, and a compound carries its elements' errors in proportion.", "The states at the Fermi level are averaged over about 0.1 eV.", "A label such as Au1 counts that element's sites, in the structure's order.", "The formation energy is relative to fcc Ca, fcc Au, tetragonal In and diamond Ge.", "Our list of phases has no other structure of this formula, so none was compared."], "structure": {"cell": {"a": 4.354, "c": 11.196}, "sites": [["Ca", "2g", 0, 0.5, 0.2318], ["Au", "1a", 0, 0, 0], ["Au", "1b", 0.5, 0.5, 0], ["Au", "2g", 0, 0.5, 0.6489], ["In", "1c", 0.5, 0.5, 0.5], ["Ge", "1d", 0, 0, 0.5], ["Ge", "2g", 0, 0.5, 0.8698]], "relaxed_in": "r²SCAN", "before_relaxation": {"source": "a calculated one from the Alexandria database", "space_group": "P-4m2", "cell": {"a": 4.455, "c": 11.129}, "sites": [["Ca", "2g", 0, 0.5, 0.232], ["Au", "1a", 0, 0, 0], ["Au", "1b", 0.5, 0.5, 0], ["Au", "2g", 0, 0.5, 0.6471], ["In", "1c", 0.5, 0.5, 0.5], ["Ge", "1d", 0, 0, 0.5], ["Ge", "2g", 0, 0.5, 0.872]]}}, "values": {"formation_energy_eV_per_atom": -0.487, "energy_above_hull_meV_per_atom": 53, "cohesive_energy_eV_per_atom": 3.68, "band_gap_eV": 0.0, "states_at_fermi_level_per_eV_per_atom": 0.36, "unenhanced_sommerfeld_coefficient_mJ_per_K2_per_mol_of_atoms": 0.84, "density_g_per_cm3": 9.39, "volume_Å3_per_atom": 21.23, "magnetic_order": "none", "formation_energy_with_spin_orbit_eV_per_atom": -0.504, "band_gap_with_spin_orbit_eV": 0.0, "states_at_fermi_level_with_spin_orbit_per_eV_per_atom": 0.36, "dimensions_of_bonding": 3, "is_polar": false, "nearest_neighbours_Å": {"Au–Ge": 2.47, "Au–In": 2.74, "Ca–Ge": 3.28}, "neighbours": {"Ca": "6 Ge (4 at 3.28 and 2 at 3.71 Å), 8 Au (4 at 3.36 and 4 at 3.39 Å) and 2 In at 3.71 Å [1 more Ge at 4.05 Å]", "Au1 and Au2": "4 Ge at 2.62 Å, 4 Au at 3.08 Å and 4 Ca at 3.39 Å", "Au3": "3 Ge (1 at 2.47 and 2 at 2.74 Å), 2 In at 2.74 Å and 4 Ca at 3.36 Å", "In": "4 Au at 2.74 Å, 4 Ge at 3.08 Å and 4 Ca at 3.71 Å [distorted cuboctahedron]", "Ge1": "4 Au at 2.74 Å, 4 In at 3.08 Å and 4 Ca at 3.71 Å [distorted cuboctahedron]", "Ge2": "5 Au (1 at 2.47 and 4 at 2.62 Å) and 4 Ca at 3.28 Å"}, "lowest_mixture_of_other_formulas": [{"formula": "CaAuGe", "space_group": "Pnma", "share_of_atoms": 0.45, "formation_energy_eV_per_atom": -0.788, "structure_is_from": "the Materials Project"}, {"formula": "Ca3Au9Ge2", "space_group": "Pnnm", "share_of_atoms": 0.233, "formation_energy_eV_per_atom": -0.557, "structure_is_from": "the Materials Project"}, {"formula": "AuIn", "space_group": "Cmcm", "share_of_atoms": 0.2, "formation_energy_eV_per_atom": -0.28, "structure_is_from": "our own calculations"}, {"formula": "Ge", "share_of_atoms": 0.117}], "energy_above_that_mixture_meV_per_atom": 53}, "notes_on_the_results": {"notes": ["No lower state came from starting with parallel or opposed spins."]}, "run_times": {"relaxation_and_ground_state": ["The learned potential PET-MAD, first guess at the structure, which DFT may not use (10 atoms): 14 s on 4 vCPUs (AMD EPYC).", "Our DFT code, r²SCAN single point, 10 runs: from 12 s (10 atoms, 144 k-points, light settings) to 54 s (20 atoms, 72 k-points, spin-polarised, light settings) on 4 vCPUs (AMD EPYC), summing to 4.4 min.", "Our DFT code, r²SCAN single point (20 atoms, 72 k-points, spin-polarised, light settings): 47 s on 16 vCPUs (Intel Xeon).", "Our DFT code, r²SCAN relaxation, 2 runs (10 atoms): 10 s (196 k-points, 5 steps) and 15 s (384 k-points, 4 steps) on 16 vCPUs (AMD EPYC).", "Our DFT code, r²SCAN single point with band energies (10 atoms, 200 k-points, bands at 121 k-points): 15 s on 16 vCPUs (AMD EPYC).", "Our DFT code, r²SCAN single point with density of states (10 atoms, 147 k-points, 1,176-point k-mesh for the density of states): 14 s on 16 vCPUs (AMD EPYC).", "Our DFT code, r²SCAN+SOC single point with density of states (10 atoms, 147 k-points, 1,176-point k-mesh for the density of states): 46 s on 16 vCPUs (AMD EPYC).", "Together these used 58 vCPU-minutes."]}}